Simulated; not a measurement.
{"formula": "H3O2", "space_group": "C2/c", "property": "relaxed structure and formation energy", "method": {"name": "r²SCAN+rVV10", "program": "dft", "known_error": "On molecular and organic crystals with hydrogen in our tests, none with a Hubbard U, it put 14 formation energies 0.1 eV per atom below their measured enthalpies, and made volumes 5% too small, on average. Its competing phases and elements may have used any of our builds. Put on one zero, their energies agreed within 0.13 meV per atom in nine of ten, but about one magnetic run in fifty ended in another state."}, "notes": ["The hull is built from a list of measured and predicted phases of these elements, in the same method. Most of those were relaxed by a learned potential and then loosely by DFT, which in a few left the potential's cell as it was.", "The formation energy leaves out zero-point energy, which matters with so much hydrogen.", "The cohesive energy is relative to free atoms, and not to free molecules.", "A label such as H1 counts that element's sites, in the structure's order.", "The formation energy is relative to H₂ molecules and O₂ molecules.", "Our list of phases has no other structure of this formula, so none was compared.", "The relaxed crystal is itself among the listed phases, one from the Materials Project.", "In a crystal of molecules, the gap in r²SCAN+rVV10 was typically 35 to 45% narrower than by G₀W₀ in our tests."], "values": {"formation_energy_eV_per_atom": -0.864, "energy_above_hull_meV_per_atom": 103, "cohesive_energy_eV_per_atom": 3.41, "band_gap_eV": 4.51, "gap_is_direct": false, "least_direct_gap_eV": 4.77, "density_g_per_cm3": 1.52, "volume_Å3_per_atom": 7.65, "magnetic_order": "none", "dimensions_of_bonding": 0, "is_polar": false, "nearest_neighbours_Å": {"H–O": 0.98}, "neighbours": {"H1": "1 O at 1.00 Å, facing 1 O at 1.62 Å (O–H···O 173°)", "H2": "1 O at 0.98 Å, facing 1 O at 1.72 Å (O–H···O 163°)", "H3": "1 O at 0.99 Å, facing 1 O at 1.66 Å (O–H···O 171°)", "O1": "1 H at 1.00 Å and 1 O at 1.45 Å", "O2": "2 H at 0.98 and 0.99 Å (109° apart)"}, "lowest_mixture_of_other_formulas": [{"formula": "H2O", "space_group": "R-3", "share_of_atoms": 0.9, "formation_energy_eV_per_atom": -1.067, "structure_is_from": "the Materials Project"}, {"formula": "O2", "space_group": "C2/m", "share_of_atoms": 0.1, "formation_energy_eV_per_atom": -0.068, "structure_is_from": "the Materials Project"}], "energy_above_that_mixture_meV_per_atom": 103}, "structure": {"cell": {"a": 8.556, "b": 9.246, "c": 4.324, "beta": 116.48}, "sites": [["H", "8f", 0.1069, 0.1365, 0.0758], ["H", "8f", 0.114, 0.3349, 0.6106], ["H", "8f", 0.185, 0.4735, 0.486], ["O", "8f", 0.0105, 0.1738, 0.5923], ["O", "8f", 0.1948, 0.4175, 0.6891]], "relaxed_in": "r²SCAN+rVV10", "before_relaxation": {"source": "a calculated one from the Materials Cloud three-dimensional crystals database, as copied in the data set Massive Atomic Diversity", "space_group": "C2/c", "cell": {"a": 8.726, "b": 9.108, "c": 4.329, "beta": 118.38}, "sites": [["H", "8f", 0.1144, 0.1472, 0.0831], ["H", "8f", 0.1157, 0.3401, 0.615], ["H", "8f", 0.1983, 0.4784, 0.4916], ["O", "8f", 0.0047, 0.1931, 0.5878], ["O", "8f", 0.2054, 0.421, 0.7001]]}}, "notes_on_the_results": {"notes": ["DFT reaches this structure both by itself and after a learned potential has taken the relaxation's first steps. No distortion of lower symmetry was looked for, except any that an order of spins or orbitals brings, so the crystal may be unstable against one.", "The strongest bonds, judged by their lengths, form separate H₂O₂ and H₂O groups, and the shortest contact between those is H–O at 1.62 Å. Between atoms other than H it is O–O at 2.62 Å.", "No moments survive from a start with parallel spins.", "The band gap is indirect, from a point near k = (0, 0.44, 0) to a point near k = (0.5, 0, −0.5). The least direct gap lies at a point near k = (0.59, 0, −0.48). Here k is in the reciprocal axes of the conventional cell."]}, "run_times": {"relaxation_and_ground_state": ["r²SCAN+rVV10 single point, 2 runs (20 atoms, 75 k-points, spin-polarised): 4 to 6 s each on 16 vCPUs.", "r²SCAN+rVV10 relaxation, 4 runs (20 atoms): from 4 s (45 k-points, 6 steps) to 16 s (75 k-points, 13 steps) on 16 vCPUs, summing to 30 s.", "r²SCAN+rVV10 single point with band energies, 2 runs (20 atoms, 75 k-points): 4 s (bands at 112 k-points) and 5 s (bands at 42 k-points) on 16 vCPUs.", "Together these used 13 vCPU-minutes."]}}